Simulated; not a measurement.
{"formula": "AgI3O8", "space_group": "Pnc2", "property": "point defect", "of": {"defect": "O vacancy", "site": ["O", "4c", 0.079, 0.2454, 0.4124]}, "method": {"name": "DD-RSH-CAM supercell at one k-point, with the atoms held where r²SCAN left them after a search in PBEsol, and corrected for its size", "program": "VASP 6.6.1, with our DFT code for the band gap and the permittivities, and pydefect 0.10.1 for the correction", "known_error": "Seven anion vacancies' levels were 0.2 eV from measured ones on average."}, "notes": ["Charges from +2 to 0 were calculated, in a supercell of 96 atoms whose images lie 11.6 Å apart. There, at one mean-value k-point, away from Γ, VASP relaxed seven defect structures with PBEsol, and then, with r²SCAN, the best at each charge that the defect held. A relaxation stops, often at its first step in the second functional, once it is predicted to gain under 4 meV more in the first or 8 meV in the second, and that gain is counted. One that runs out of steps may have up to 50 meV left. The size correction (after Kumagai and Oba) uses a static permittivity of 8 to 22 by axis. Of three sites it is on the one that is lowest at a charge of +2, by 0.48 and 0.66 eV in PBEsol. Its other charges were started only there, and on another site its levels may differ. Of the eight sites that O has, only three were calculated.", "In our tests on nine oxides of Zn, Cd or main-group metals, DD-RSH-CAM's gap was always wider than the measured one, by 0.7 eV on average. So this gap may be too wide, and levels may lie nearer one edge or both than is given.", "The remaining notes are on the crystal's structure and ground state.", "r²SCAN puts Cu's and Ag's filled d levels too high, so such a compound's gap is typically 0.8 to 1.5 eV too narrow, and can close.", "With spin–orbit coupling a gap in r²SCAN is usually too narrow, so it needn't be nearer the real one than the gap without."], "caution": "Some of these results are doubtful; see the notes after them.", "structure": {"cell": {"a": 8.19, "b": 8.168, "c": 11.74}, "sites": [["Ag", "2a", 0, 0, 0], ["Ag", "2b", 0.5, 0, 0.028], ["I", "2a", 0, 0, 0.5731], ["I", "2b", 0.5, 0, 0.4507], ["I", "4c", 0.2542, 0.2192, 0.8221], ["I", "4c", 0.2717, 0.7445, 0.705], ["O", "4c", 0.0526, 0.1655, 0.67], ["O", "4c", 0.079, 0.2454, 0.4124], ["O", "4c", 0.2348, 0.5689, 0.6152], ["O", "4c", 0.2336, 0.5903, 0.0877], ["O", "4c", 0.2755, 0.0031, 0.8461], ["O", "4c", 0.3331, 0.5445, 0.8531], ["O", "4c", 0.4188, 0.2387, 0.4379], ["O", "4c", 0.4876, 0.7382, 0.1822]], "relaxed_in": "r²SCAN", "starting_structure": "a measured one from the Crystallography Open Database"}, "values": {"host_band_gap_eV": 5.27, "stable_charges": [2, 0], "further_charges_may_be_stable": true, "transition_levels": [{"charges": "+2/0", "above_valence_band_eV": 2.25, "below_conduction_band_eV": 3.01}]}, "ground_state": {"method": "r²SCAN", "program": "our DFT code", "energy_above_hull_meV_per_atom": 0, "magnetic_order": "none"}, "notes_on_the_results": {"notes": ["VASP then ran DD-RSH-CAM on three of the defect's structures and on the perfect cell, with the atoms held. Those are the states that were stable in r²SCAN or might become so, and the hybrid hasn't tested any other charge. The valence-band top is the perfect cell's highest level, moved by r²SCAN's step from its k-point to the true top, and the gap of 5.3 eV is DD-RSH-CAM's by our DFT code. These values leave out spin–orbit coupling, which narrows the ground state's gap by 0.22 eV. DD-RSH-CAM's share of exact exchange falls from 100% at short range to 24% at long range, which is the inverse of the crystal's electronic permittivity, and is half way between at 0.4 Å.", "As the Fermi level rises through the gap, the defect's charge goes from +2 to 0. (+2/0) lies 2.25 eV above the valence-band top and 3.01 eV below the conduction-band bottom. It takes more than one electron at once (negative U), and there the charge +1 lies 0.39 eV higher. No negative state was found to be stable in the gap.", "Counting from the valence-band top, the study from r²SCAN's energies, in HSE06's gap of 3.7 eV, has (+2/0) at 1.21 eV. That puts (+2/0) 2.52 eV below HSE06's conduction-band bottom.", "At a charge of +2, its nearest I (at first 1.81 Å away) moves about 0.65 Å outwards. At a charge of 0, its nearest I (at first 1.81 Å away) moves about 0.05 Å inwards.", "At a charge of +2, DD-RSH-CAM leaves a force of 2.3 eV/Å, net of any in the perfect cell, on an atom, so that state might gain up to some tenths of an eV by relaxing.", "No run was made at a negative charge, since the search stops where PBEsol shows no level of the defect's own for more electrons, so such a state isn't ruled out.", "The remaining notes are on the crystal's structure and ground state.", "The ground state's band edges weren't searched for again with spin–orbit coupling, so its gap with that may be too wide."]}, "run_times": {"this_property": ["Our DFT code, r²SCAN DFPT permittivity and Born charges with their ground state (48 atoms, 24 k-points, further k-points of its own for the field's response): 69 s on 16 vCPUs (AMD EPYC).", "Our DFT code, RPA@r²SCAN dielectric matrix at one q-point with its ground state (48 atoms, 1 k-point, 3,276 empty bands, 100 eV screening cutoff): 2.0 min on 16 vCPUs (AMD EPYC).", "Our DFT code, DD-RSH-CAM single point (48 atoms, 18 k-points): 8.6 min on 32 vCPUs (AMD EPYC).", "Our DFT code, DD-RSH-CAM's screened stand-in single point with band energies (48 atoms, 18 k-points, bands at 2 k-points): 22 min on 32 vCPUs (Intel Xeon).", "Our DFT code, r²SCAN single point (48 atoms, 18 k-points): 40 s on 4 vCPUs (AMD EPYC).", "Our DFT code, HSE06 single point with band energies (48 atoms, 18 k-points, bands at 2 k-points): 9.1 min on 32 vCPUs (AMD EPYC).", "Our DFT code, r²SCAN single point with band energies (48 atoms, 24 k-points, bands at 4 k-points): 23 s on 16 vCPUs (AMD EPYC).", "Our DFT code, r²SCAN DFPT Γ-point phonons, permittivity and Born charges with their ground state (48 atoms, 24 k-points, further k-points of its own for the field's response): 8.5 min on 16 vCPUs (AMD EPYC).", "pydefect, finite-size charge corrections, 10 runs: 2 s each on 4 vCPUs, summing to 20 s.", "Its runs, timed or not, include those on the perfect crystal, and the semilocal search for the defect's structures."]}}